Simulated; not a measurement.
{"formula": "Cs2Ag3Br5", "space_group": "C2/m", "property": "electric field gradients and quadrupole couplings", "method": {"name": "r²SCAN+rVV10", "program": "dft", "known_error": "In our tests on 74 crystals, 83 quadrupole couplings of various elements lay typically 10% from the measured ones, and within 25% four times in five, though small ones can be far off."}, "notes": ["The gradients are for atoms at rest. Vzz is the tensor's principal value of largest size. A coupling is the size of eQVzz/h, for the isotope's tabulated quadrupole moment Q (Stone, IAEA, INDC(NDS)-0833, 2021). A site's number counts its element's sites in the structure's order.", "The remaining notes are on the crystal's structure and ground state.", "r²SCAN+rVV10 puts Cu's and Ag's filled d levels too high, so such a compound's gap is typically 1 to 2 eV too narrow, and can close."], "caution": "Some of these results are doubtful; see the notes after them.", "values": {"sites": {"Cs": {"Vzz_1e21_V_per_m2": 3.51, "asymmetry": 0.98, "isotope": "133Cs", "quadrupole_coupling_size_MHz": 0.291, "highest_NQR_line_MHz": 0.056}, "Ag1": {"Vzz_1e21_V_per_m2": 4.48, "asymmetry": 0.28}, "Ag2": {"Vzz_1e21_V_per_m2": 2.75, "asymmetry": 0.33}, "Br1": {"Vzz_1e21_V_per_m2": 18.4, "asymmetry": 0.19, "Vzz_axis": "towards a neighbouring Ag", "isotope": "79Br", "quadrupole_coupling_size_MHz": 138, "highest_NQR_line_MHz": 69.2}, "Br2": {"Vzz_1e21_V_per_m2": -14.9, "asymmetry": 0.34, "Vzz_axis": "at 84° to its shortest bond (to Ag)", "isotope": "79Br", "quadrupole_coupling_size_MHz": 111, "highest_NQR_line_MHz": 56.6}, "Br3": {"Vzz_1e21_V_per_m2": 9.8, "asymmetry": 0.88, "Vzz_axis": "at 18° to its shortest bond (to Ag)", "isotope": "79Br", "quadrupole_coupling_size_MHz": 73.1, "highest_NQR_line_MHz": 41.0}}}, "structure": {"cell": {"a": 15.896, "b": 4.424, "c": 9.714, "beta": 112.29}, "sites": [["Cs", "4i", 0.1739, 0, 0.7128], ["Ag", "2a", 0, 0, 0], ["Ag", "4i", 0.4463, 0, 0.7424], ["Br", "2d", 0, 0.5, 0.5], ["Br", "4i", 0.1569, 0, 0.3237], ["Br", "4i", 0.3886, 0, 0.0382]], "relaxed_in": "r²SCAN+rVV10", "starting_structure": "a calculated one, made by putting other elements into a structure from the Materials Project or the Crystallography Open Database and relaxing it with the learned potential PET-OMat"}, "ground_state": {"method": "r²SCAN+rVV10", "program": "dft", "energy_above_hull_meV_per_atom": 8, "magnetic_order": "none"}, "notes_on_the_results": {"notes": ["By Löwdin's projections, Br1's p orbital along the axis of Vzz holds 1.79 electrons, and the two across it 1.84 each on average; Br2's p orbital along the axis of Vzz holds 1.88 electrons, and the two across it 1.80 each on average; Br3's p orbital along the axis of Vzz holds 1.78 electrons, and the two across it 1.84 each on average. These counts move charge from anions to cations, so they compare only between sites with like neighbours, and to about 0.03 electron. In our tests an imbalance of under 0.2 electron followed the gradient poorly.", "Where the asymmetry is near 1, Vzz's sign and axis say little."]}, "run_times": {"this_property": ["r²SCAN+rVV10 single point with electric field gradients (10 atoms, 120 k-points): 12 s on 16 vCPUs (Intel Xeon).", "r²SCAN+rVV10 single point (10 atoms, 120 k-points): 15 s on 16 vCPUs (Intel Xeon).", "Together these used 7.2 vCPU-minutes."]}}